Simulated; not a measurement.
{"formula": "Cu2AuInS4", "space_group": "I-42m", "property": "lattice thermal conductivity", "of": {"temperature_K": 600}, "method": {"name": "the phonons' Boltzmann equation with three-phonon, four-phonon and isotope scattering but none by electrons, and wave-like tunnelling between branches, on forces from r²SCAN", "program": "The DFT code, phono3py 4.13 and FourPhonon 1.3, with our own scripts for the force constants", "known_error": "In our tests near 300 K, some in PBEsol, crystals that were too anharmonic for this method or had imaginary modes came out at 0.3 to 4 times the measured value."}, "notes": ["Cu and Au are ordered here on sites with like surroundings, over which a real sample may mix them at random. The conductivity is the ordered model's. Scattering by disorder is left out, so the disordered alloy's may be several times lower, above all where it mixes unlike masses.", "In r²SCAN the crystal has no gap, or one of under 0.1 eV. Heat that electrons carry, which is most of a good metal's, is left out, and so is their scattering of phonons. In our test, InAs, InSb and black phosphorus, whose calculated gaps are under 0.1 eV, came within 13% of their measured conductivities. Cu, TiC and θ-TaN came within 15% of the lattice's part in published calculations that have that scattering, but W was 4 times as high. Al was about 2 to 3.5 times as high as published even without it. TiN, HfN, TaC and NbC, which were checked for their high values, were 4 to 9 times as high as published lattice parts.", "The supercells' electrons are smeared by 0.2 eV, which weakens any anomaly that comes from the Fermi surface.", "Wavevectors q are in the reciprocal axes of the conventional cell.", "The values leave out spin–orbit coupling."], "caution": "Some of these results are doubtful; see the notes after them.", "values": {"conductivity_W_per_m_K": null}, "structure": {"cell": {"a": 5.425, "c": 11.074}, "sites": [["Cu", "4d", 0, 0.5, 0.25], ["Au", "2a", 0, 0, 0], ["In", "2b", 0, 0, 0.5], ["S", "8i", 0.2464, 0.2464, 0.1402]], "relaxed_in": "r²SCAN", "starting_structure": "a calculated one from the Alexandria database"}, "ground_state": {"method": "r²SCAN", "program": "dft", "energy_above_hull_meV_per_atom": 94, "magnetic_order": "none"}, "notes_on_the_results": {"notes": ["The conductivity isn't settled, since in displacements as large as thermal motion's at 600 K the cubic forces are 36.1% of the harmonic ones, and we trust force constants of the lattice at rest only up to 30%. The fitted force constants give no imaginary phonon.", "Its phonons' widths are on average 20.3% of their frequencies, counting none as over 100%, where we trust this perturbation theory only up to 8%. Without four-phonon scattering, whose calculated rates are unsure once they are so high, the mean width would be 10.1%. The solution itself came to 0.49 W/(m K), as a mean over directions. That and the figures below may be far off, and count as no values. In our tests, crystals that were too anharmonic mostly came out at 0.4 to 0.9 times their measured conductivities, but CuI at 4 times. The force constants were fitted to the forces in 140 randomly displaced supercells, without the long-range forces of Born charges, which need a gap.", "By direction, the solution came to 0.50 W/(m K) in the plane of a and b, and 0.46 along c.", "The heat capacity is 1.99 MJ/(m³ K). In displacements as large as classical thermal motion's, the cubic forces are 36% of the harmonic ones. The strongest bonds set that figure, which says little of a loosely held atom. Over all the modes, most of which carry little heat, the phonons' widths are on average 20.3% of their frequencies, and would be 10.1% without four-phonon scattering. Four-phonon collisions make 43% of the scattering of those that carry the heat.", "Half of the heat is carried by phonons below 74 cm⁻¹, and nine tenths below 136, in a spectrum that reaches 324 and whose widest gap runs from 162 to 243. Half is carried by free paths of over 1.5 nm, in modes that hold 2.6% of the heat capacity. Half is carried by phonons that are faster than 1.5 km/s, and half by those that live longer than 0.95 ps. These medians follow whichever modes still carry the heat, so more scattering can raise them.", "By frequency, in steps of 20 cm⁻¹ from zero, the shares of the heat are 19, 10, 9, 18, 15, 14, 6 and 4%, with 4% above 160. By branch, counted from the lowest at each wavevector, the first 6 carry 8, 14, 10, 5, 7 and 6%, and the other 18 together 49%.", "These are the 8 modes with the largest shares of the heat on this mesh of 1,210 wavevectors, each with its number of equivalent wavevectors, its frequency, speed and lifetime, and their joint share: branch 2 at q = (1/11, 0, 0), ×4, 13 cm⁻¹, 2.2 km/s, 22 ps, 6.5%; branch 3 at q = (0, 0, 1/5), ×2, 25 cm⁻¹, 4.0 km/s, 7.8 ps, 4.2%; branch 1 at q = (1/11, 0, 0), ×4, 11 cm⁻¹, 1.9 km/s, 14 ps, 3.1%; branch 3 at q = (1/11, 0, 0), ×4, 21 cm⁻¹, 3.4 km/s, 2.5 ps, 1.8%; branch 2 at q = (1/11, 0, 1/5), ×8, 17 cm⁻¹, 1.8 km/s, 5.2 ps, 1.7%; branch 2 at q = (1/11, 1/11, 1/5), ×8, 16 cm⁻¹, 1.6 km/s, 7.4 ps, 1.7%; branch 2 at q = (2/11, 0, 0), ×4, 25 cm⁻¹, 2.0 km/s, 8.7 ps, 1.5%; branch 1 at q = (1/11, 1/11, 1/5), ×8, 14 cm⁻¹, 1.6 km/s, 5.3 ps, 1.3%. The modes nearest Γ also stand for the longer waves that the mesh misses, so their shares, and those of the lowest frequencies, depend on the mesh. The four-phonon rates are sampled at random, so the lifetime and share of a mode that is scattered mostly that way can be far off.", "It would be 56% higher without four-phonon scattering, the same with one isotope of each element, and the same by relaxation times, which treat every collision as resisting the flow. Tunnelling between modes gives 49% of it, or 0.24 W/(m K), which is left out of the shares of the heat above. Our own correction for the longest sound waves, which phono3py's mesh samples poorly, gives 5% of the conductivity. In grains of 100 nm, whose walls scatter every phonon, it is 0.47 W/(m K), or 96% as much. That includes 0.24 W/(m K) of tunnelling, which was calculated again with the walls' scattering added to the modes' widths. Of the heat in those grains, tunnelling aside, half is carried below 76 cm⁻¹ and nine tenths below 139, and the lowest three branches carry 29%. With tunnelling, the conductivity within such a grain is 0.48 W/(m K) along a, 0.48 along b and 0.44 along c. Tunnelling isn't calculated again for the mean values without four-phonon scattering and with one isotope of each element, but is held at 0.24 W/(m K).", "By the fitted force constants, the lowest optical mode at Γ is 41 cm⁻¹, moving the atoms mostly perpendicular to c, with 56% of its kinetic energy on Au, 27% on Cu and 13% on S; and the lowest mode of the waves that double the cell, at q = (1/2, 1/2, 0), is 21 cm⁻¹, moving the atoms mostly perpendicular to c, with 84% of its kinetic energy on Au. Under 40 cm⁻¹ the fit can be off by tens of cm⁻¹, and can hide a weak instability. A mode can be low because its atoms are heavy, so these shares needn't show which atom is held most loosely.", "At 600 K its phonons are strongly damped. Heat then also shifts their frequencies, which is left out, and can change the value by a third or more.", "A separate calculation of its harmonic spectrum, by frozen waves, found no imaginary mode at its own wavevectors."]}, "run_times": {"this_property": ["Drawing of randomly displaced supercells: 1 s on 4 vCPUs (AMD EPYC).", "r²SCAN single point, 144 runs: from 6 s (24 atoms, 32 k-points) to 57 s (40 atoms, 24 k-points) on 16 vCPUs, summing to 45 min.", "phono3py and FourPhonon, phonon Boltzmann transport with three-phonon scattering and randomly sampled four-phonon processes, after a fit of force constants to given forces (8 atoms, 1,210 three-phonon q-points): 2.5 min on 16 vCPUs (AMD EPYC).", "Together these used 13 vCPU-hours."]}}